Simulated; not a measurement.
{"formula": "C14H21NO4", "space_group": "P-1", "property": "effective masses", "method": {"name": "r²SCAN+rVV10 without spin–orbit coupling or phonons, as the bare bands' conductivity masses, averaged over each edge's carriers at 300 K", "program": "The DFT code and BoltzTraP2 26.3.1"}, "notes": ["A carrier's mass is the harmonic mean over directions.", "The distance to the next band is the least at one k-point, among the states within 0.1 eV of the edge.", "A density-of-states mass gives the effective density of states at 300 K, and can lie under the conductivity mass where a band isn't parabolic.", "Values are capped at 50 mₑ. A heavier mass is only rough, and the interpolation's noise can make it far too light.", "Coordinates of k are in the reciprocal axes of the conventional cell.", "The remaining notes are on the crystal's structure and ground state.", "In a crystal of molecules, the gap in r²SCAN+rVV10 was typically 35 to 45% narrower than by G₀W₀ in our tests."], "caution": "Some of these results are doubtful; see the notes after them.", "structure": {"cell": {"a": 8.382, "b": 9.29, "c": 9.518, "alpha": 74.2, "beta": 69.21, "gamma": 83.54}, "sites": [["C", "2i", 0.018, 0.4174, 0.3338], ["C", "2i", 0.0162, 0.9409, 0.3182], ["C", "2i", 0.0775, 0.6702, 0.234], ["C", "2i", 0.0565, 0.2367, 0.792], ["C", "2i", 0.0892, 0.0972, 0.7524], ["C", "2i", 0.0953, 0.2994, 1.0026], ["C", "2i", 0.1523, 0.85, 0.3413], ["C", "2i", 0.1859, 0.7151, 0.2973], ["C", "2i", 0.2276, 0.0078, 0.7887], ["C", "2i", 0.4118, 0.6408, 0.8455], ["C", "2i", 0.4334, 0.6661, 0.3685], ["C", "2i", 0.4042, 0.1645, 0.3753], ["C", "2i", 0.4498, 0.8071, 0.7803], ["C", "2i", 0.4922, 0.8669, 0.8964], ["H", "2i", -0.0265, 0.3601, 0.0232], ["H", "2i", 0.011, 0.9562, 0.645], ["H", "2i", 0.0293, 0.3156, 0.2951], ["H", "2i", 0.0779, 0.4011, 0.4221], ["H", "2i", 0.0785, 0.1882, 0.0828], ["H", "2i", 0.1173, 0.5542, 0.6186], ["H", "2i", 0.1866, 0.3626, 0.0184], ["H", "2i", 0.2278, 0.8819, 0.3992], ["H", "2i", 0.2856, 0.0453, 0.8565], ["H", "2i", 0.3219, 0.618, 0.9642], ["H", "2i", 0.2862, 0.2123, 0.3568], ["H", "2i", 0.372, 0.6823, 0.4855], ["H", "2i", 0.3585, 0.6016, 0.7737], ["H", "2i", 0.386, 0.0449, 0.4294], ["H", "2i", 0.3837, 0.859, 1.0039], ["H", "2i", 0.4039, 0.2021, 0.075], ["H", "2i", 0.4285, 0.2169, 0.4551], ["H", "2i", 0.4928, 0.7703, 0.2899], ["H", "2i", 0.4636, 0.0181, 0.1506], ["H", "2i", 0.5303, 0.5787, 0.8456], ["H", "2i", 0.5314, 0.5787, 0.366], ["O", "2i", 0.1015, 0.5334, 0.2005], ["O", "2i", 0.1662, 0.2856, 0.8454], ["O", "2i", 0.2411, 0.8288, 0.6606], ["O", "2i", 0.3141, 0.6184, 0.315], ["N", "2i", 0.2935, 0.8857, 0.7448]], "relaxed_in": "r²SCAN+rVV10", "starting_structure": "a measured one from the Crystallography Open Database"}, "values": {"electron_mass_mₑ": 17, "electron_masses_by_direction_mₑ": {"at 22° from a": 9.0, "at 13° from [011]": 23, "at 9° from [11−1]": "over 50"}, "electron_density_of_states_mass_mₑ": 12, "effective_density_of_conduction_states_at_300_K_per_cm3": 9.9e+20, "conduction_bottom_at": "zone-boundary point k = (0.5, 0.5, 0)", "distance_to_the_next_conduction_band_eV": 0.0, "hole_mass_mₑ": 13, "hole_masses_by_direction_mₑ": {"along a": 5.3, "at 8° from b": 22, "normal to the ab plane": "over 50"}, "hole_density_of_states_mass_mₑ": 10, "effective_density_of_valence_states_at_300_K_per_cm3": 8.2e+20, "valence_top_at": "zone-boundary point k = (0, 0.5, 0.5)", "distance_to_the_next_valence_band_eV": 0.01}, "ground_state": {"method": "r²SCAN+rVV10", "program": "dft", "energy_above_hull_meV_per_atom": 236, "magnetic_order": "none"}, "notes_on_the_results": {"notes": ["Electrons, whose edge lies at the zone-boundary point k = (0.5, 0.5, 0): 8.99 mₑ at 22° from a, 23.2 at 13° from [011] and 56 at 9° from [11−1], with a harmonic mean of 17.4. Their density-of-states mass, with all bands and valleys, is 11.6 mₑ. At the edge's own wavevector, the next band lies 0.06 eV higher. Among the states within 0.1 eV of the edge, that vertical distance falls to zero.", "Holes, whose edge lies at the zone-boundary point k = (0, 0.5, 0.5): 5.28 mₑ along a, 22.4 at 8° from b and 640 normal to the ab plane, with a harmonic mean of 12.7. Their density-of-states mass, with all bands and valleys, is 10.2 mₑ. At the edge's own wavevector, the next band lies 0.13 eV lower. Among the states within 0.1 eV of the edge, that vertical distance falls to about 0.01 eV.", "HSE06 puts the valence top at zone-boundary point k = (0, 0.5, 0), so the holes' masses may differ from these.", "The remaining notes are on the crystal's structure and ground state.", "Its volume ends 9% smaller than in the measured structure from which it began. The calculation leaves out thermal and zero-point expansion."], "on_the_method": {"known_error": "We have no test on crystals of molecules or on bands as narrow as its electrons' and holes', whose masses depend strongly on the functional, and whose real carriers often hop as small polarons."}}, "run_times": {"this_property": ["r²SCAN+rVV10 single point with band energies, 4 runs (80 atoms, 18 k-points): from 28 s (bands at 42 k-points) to 69 s (bands at 251 k-points) on 16 vCPUs, summing to 3.4 min.", "BoltzTraP2, band interpolation and Boltzmann transport (80 atoms, 4 bands, 253 irreducible k-points): 2 s on 4 vCPUs (AMD EPYC).", "Together these used 55 vCPU-minutes."]}}